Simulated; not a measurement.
{"reaction": "[In(H₂O)₆]³⁺ + C₂F₃O₂⁻ ⇌ [In(C₂F₃O₂)(H₂O)₅]²⁺ + H₂O", "what": "Binding of C₂F₃O₂⁻, to give In(III) with 1 × trifluoroacetate, at a net charge of +2", "ligand": {"name": "trifluoroacetate", "as_a_neutral_molecule": "C₂HF₃O₂", "SMILES_without_its_movable_protons,_and_with_its_donors_numbered": "[O-:1]C(C(F)(F)F)=[O:2]"}, "about": "An equilibrium in water at 25 °C and infinite dilution, of the sort that decides what wet etches, cleans and polishes dissolve and keep in solution. A complex here has one central atom, and is given in its lowest form found, with whatever number of bound waters that has. Ions and ligands are crossed to fill series, so many of these species would really precipitate, polymerise or react further, or form too slowly to be seen, and none of that is considered.", "series": ["Binding of C₂F₃O₂⁻, to give M(III) with 1 × trifluoroacetate, at a net charge of +2", "Binding of L, with a charge of −1, to give In(III) with 1 × L, at a net charge of +2", "Binding of C₂F₃O₂⁻, to give In(III) with n × trifluoroacetate, at a net charge of +3 − n"], "method": {"solvent": "There are two models of the water, both inside a continuum. The fuller one gives each solute 12 explicit outer waters, beyond any that are bound to its centre. The other has no outer waters. The continuum has no hydrogen bonds, and hydrates small or highly charged ions too weakly, so without outer waters a reaction that neutralises charge is often too favourable by many powers of ten.", "structures": "The learned potential OrbMol-v2, with a cheap continuum and corrections from DFT, searched the number of bound waters, the donors, the protons' places, the shape and the conformation. The lowest forms were then relaxed in B3LYP-D4 by PySCF, in C-PCM water with SMD's radii, with def2-SVP on H to F, def2-TZVP on heavier atoms (less the main groups' f functions), and diffuse functions on N, chalcogens and halogens. They were ranked by their free energy in ωB97M-V, the main method, less 8 kJ/mol for each bound water, which is our estimate of its gain from outer waters. The lowest was given outer waters, as were any close second and any likely form with one or two more bound waters, which may last only among outer ones. The lowest of those was then taken, by that method and the potential's vibrations, or by DFT's own where those were in doubt. It's used in every method. The model with no outer waters uses the form from which that cluster was begun, which needn't be its own lowest. Except under its clusters, a species is described below as it is with no outer waters.", "outer_waters": "The learned potential searched about 250 arrangements of the outer waters on that form, and B3LYP-D4 relaxed the whole of the likeliest cluster in which the solute keeps its protons and ligands. Its vibrations are from one-sided differences of DFT's forces, less the potential's estimate of their anharmonic error. A solute X has the chemical potential of X(H₂O)₁₂, less that of (H₂O)₁₂ at a twelfth of the liquid's concentration. One minimum so stands for the liquid's many arrangements. Bound waters may come off as it relaxes, which leaves more than 12 outer ones, and those further ones are subtracted at water's own chemical potential. The solute's conformation isn't searched again among the waters, so it may keep an inner hydrogen bond that they would really open. A free ligand, or an ion with only water's ligands, usually has the mean of two or three independent searches. Any CCSD(T) value with outer waters is ωB97M-V's, plus what CCSD(T) changes in the reaction without them, in which each proton is for this counted as H₃O⁺ less H₂O. There is none if a species has another form among the waters.", "free_energies": "All methods share the terms for nuclear motion: a rigid rotor with B3LYP-D4's unscaled harmonic vibrations, from differences of its forces, with Grimme's free-rotor entropy for modes under about 100 cm⁻¹. Small imaginary wavenumbers, which waters' nearly free turns often give, count as real. The terms include the spin's multiplicity and the symmetry number, which for a complex and its clusters is that of its donors on the nearest ideal polyhedron, halved if it's chiral and its ligand isn't. A linear complex has the whole molecule's, if that is larger. Other forms, conformers and orbital degeneracy aren't counted. Solutes are at 1 mol/L, and water is the pure liquid.", "energies": "Final energies are single points by PySCF, in the def2-TZVPD basis with density fitting, in SMD's continuum of water at 25 °C, with SMD18's radii for Br and I and at least 2 Å for each metal. Elements past Kr have def2's scalar-relativistic core potentials, and there is no other relativity, no spin–orbit coupling and no counterpoise correction. The second continuum is C-PCM, with 1.2 times the van der Waals radii (1.32 Å for H, and at least 2.4 Å for metals) and no surface tensions. The values in a vacuum are on the same structures. There most ions with two or more negative charges don't bind their last electrons, which only the basis holds in. CCSD(T) is a composite estimate of its basis limit in a vacuum, with ωB97M-V's solvation energy added: Hartree–Fock in quadruple zeta, MP2's correlation extrapolated from triple and quadruple zeta (both by PySCF), and Psi4's DLPNO-CCSD(T) less its local MP2 in triple zeta, with its normal cut-offs, but for a tight one on pairs and looser ones on triples. The bases are jun-cc-pV(n+d)Z for H, B to F and Al to Cl, cc-pwCVnZ for the d block, and aug-cc-pwCVnZ less its highest diffuse shell for the heavier p block, with core potentials from Cu on. The d block's outer cores and the heavier p block's d shells are correlated, and other cores are frozen. On 14 small reactions of ours, the local approximation was 0.014 eV (0.6% of their mean size) from canonical CCSD(T) on average, and at most 0.04 eV (3%), and bound every complex a little too weakly.", "water": "With outer waters, a water molecule's chemical potential is the step from (H₂O)₁₂ to (H₂O)₁₃, by the means of about 16 searches of each. Without them, it's that of one molecule in the continuum, at 55.34 mol/L.", "properties": "Charges, spins and Wiberg's bond orders are of ωB97M-V's orbitals in SMD, in intrinsic atomic orbitals that are built on the free atoms' Hartree–Fock orbitals. The frontier levels are that calculation's too, where the lowest empty one is often a diffuse state, and the dipole is about the centre of mass.", "tests": "Of 464 species that were searched again with twice the starts, 13 came out over 14 kJ/mol lower with outer waters, which is 2.5 powers of ten in a constant, and 13 as much higher. The largest fall was 25 kJ/mol. Of 925 searches of outer waters on ions that had several, 1 ended over 25 kJ/mol above their middle one, or the lower of two. Such a stray is left out, but wouldn't be noticed in a complex with a ligand, which nearly always has only one. In 189 reactions with no outer waters, ωB97M-V/def2-QZVPPD was 2.9 kJ/mol from the main method on average (4.2% of their free energies' mean size). In 189 reactions with no outer waters, ωB97M-V by Psi4 was 0.9 kJ/mol from the main method on average (1.3% of their free energies' mean size).", "runs": "The runs below include those on rival forms, whose warnings needn't apply to the forms that are used."}, "results": [{"model": "with 12 outer waters", "equation": "[In(H₂O)₆]³⁺ + C₂F₃O₂⁻ ⇌ [In(C₂F₃O₂)(H₂O)₅]²⁺ + H₂O", "known_error": "Against 553 binding constants that were measured, or follow from measured constants, ωB97M-V's values with 12 outer waters were 2.5 powers of ten off on average (50% of their mean size), with a mean error of +1.8. The other methods' average misses were: PBE0-D3(BJ) 3.3, r²SCAN-D4 2.9, CCSD(T) 2.5 (on 131). Between like-charged cases that differ only in the ion or the ligand, the 2741 changes were off by 67% of their measured mean size, and 92% of the 1754 of a power of ten or more had the right sign. Within one oxidation state, the 2708 changes were off by 67% of their measured mean size, and 92% of the 1736 of a power of ten or more had the right sign. The check of ωB97M-V, whose marks were 2 powers of ten, 50% and 85%, was missed. For the 270 with a ligand that we class, like this one, as binding by one donor, the mean error was +0.3, with a standard deviation of 1.9. For the 51 with this case's charges, the mean error was +0.3, with a standard deviation of 2.1. For the 17 with this ion, the mean error was +0.4, with a standard deviation of 2.4. Too few have this ligand to give an error for those.", "scatter": "Independent searches of one solute's outer waters scatter by about 6 kJ/mol, which here is a standard deviation of about 1.4 in the value.", "log₁₀ K of binding": {"ωB97M-V": 1.8, "PBE0-D3(BJ)": 3.1, "r²SCAN-D4": 2.3, "CCSD(T)": 2.6}, "agreement": "The 4 methods agree in sign, and span 1.3, or 72% of ωB97M-V's value. They share the structures and the model of the water, whose errors aren't in that spread."}, {"model": "with no outer waters", "equation": "[In(H₂O)₆]³⁺ + C₂F₃O₂⁻ ⇌ [In(C₂F₃O₂)(H₂O)₅]²⁺ + H₂O", "known_error": "Against 553 binding constants that were measured, or follow from measured constants, ωB97M-V's values with no outer waters were 9.3 powers of ten off on average (185% of their mean size), with a mean error of +9.3. The other methods' average misses were: PBE0-D3(BJ) 10.0, r²SCAN-D4 10.1, LC-ωPBE-D3(BJ) 10.4, CCSD(T) 9.1 (on 188). Between like-charged cases that differ only in the ion or the ligand, the 2741 changes were off by 121% of their measured mean size, and 93% of the 1754 of a power of ten or more had the right sign. Within one oxidation state, the 2708 changes were off by 120% of their measured mean size, and 93% of the 1736 of a power of ten or more had the right sign. The check of ωB97M-V, whose marks were 2 powers of ten, 50% and 85%, was missed. For the 270 with a ligand that we class, like this one, as binding by one donor, the mean error was +6.9, with a standard deviation of 5.1. For the 51 with this case's charges, the mean error was +10.5, with a standard deviation of 5.4. For the 17 with this ion, the mean error was +11.2, with a standard deviation of 5.1. Too few have this ligand to give an error for those.", "log₁₀ K of binding": {"ωB97M-V": 5.4, "PBE0-D3(BJ)": 5.7, "r²SCAN-D4": 5.9, "LC-ωPBE-D3(BJ)": 5.2, "CCSD(T)": 6.2}, "agreement": "The 5 methods agree in sign, and span 1.0, or 19% of ωB97M-V's value. They share the structures and the model of the water, whose errors aren't in that spread.", "in_another_continuum": {"ωB97M-V in C-PCM": 11.2}}], "free_energy's_parts_kJ_per_mol": {"ωB97M-V energy in a vacuum": -1187.0, "ωB97M-V SMD solvation": 1131.2, "B3LYP-D4 nuclear motion, with spin and symmetry": 24.9, "total with no outer waters": -30.9, "ωB97M-V change to the model with outer waters": 20.5, "total with 12 outer waters": -10.5}, "species": [{"species": "[In(H₂O)₆]³⁺", "spin": "singlet", "coordination_number": 6, "shape": "octahedral", "bonds_to_the_centre": [{"donor": "H₂O", "B3LYP-D4_lengths_Å": [2.191, 2.192, 2.193, 2.193, 2.197, 2.199], "ωB97M-V_bond_orders": [0.33, 0.33, 0.33, 0.33, 0.33, 0.33]}], "ωB97M-V_charges_e": {"In": 1.79, "H₂O, on average": 0.2}, "most_positive_proton": {"on": "O", "ωB97M-V_charge_e": 0.451, "B3LYP-D4_bond_length_Å": 0.974}, "ωB97M-V_levels_eV": {"highest filled": -13.05, "lowest empty": -0.287}, "ωB97M-V_dipole_D": 6.04, "ωB97M-V_SMD_solvation_energy_kJ_per_mol": -1974.4, "CCSD_T1_diagnostic": 0.0109, "B3LYP-D4_zero_point_energy_kJ_per_mol": 389.9, "symmetry_number": 24, "searched": {"relaxations by the learned potential": 264, "constitutions ranked by DFT": 9, "forms that DFT began to relax": 6}, "other_forms": [{"form": "[In(H₂O)₇]³⁺", "spin": "singlet", "shape": "capped trigonal prismatic", "donors": {"H₂O": 7}, "free_energy_above_it_with_no_outer_waters_kJ_per_mol": {"ωB97M-V": 15.3, "PBE0-D3(BJ)": 21.7, "r²SCAN-D4": 11.4, "LC-ωPBE-D3(BJ)": 23.9}}, {"form": "[In(H₂O)₈]³⁺", "spin": "singlet", "shape": "square antiprismatic", "donors": {"H₂O": 8}, "free_energy_above_it_with_no_outer_waters_kJ_per_mol": {"ωB97M-V": 23.5, "PBE0-D3(BJ)": 35.5, "r²SCAN-D4": 18.6, "LC-ωPBE-D3(BJ)": 40.1}}], "forms_compared_with_outer_waters": {"about": "Each is from its own search, and as DFT left it. Their free energies are by ωB97M-V and the learned potential's vibrations, and are unsure by about 10 kJ/mol. ", "forms": [{"form": "[In(H₂O)₆]³⁺", "spin": "singlet", "shape": "octahedral", "donors": {"H₂O": 6}, "free_energy_kJ_per_mol": 0}, {"form": "[In(H₂O)₈]³⁺", "spin": "singlet", "shape": "dodecahedral", "donors": {"H₂O": 8}}]}, "its_clusters_with_outer_waters": [{"hydrogen_bonds_given_to_the_outer_waters": 12, "hydrogen_bonds_taken_from_them": 3, "ωB97M-V_charge_on_them_e": 0.91, "B3LYP-D4_bonds_to_the_centre_Å": {"H₂O": [2.196, 2.199, 2.2, 2.203, 2.204, 2.215]}, "ωB97M-V_chemical_potential_less_that_with_no_outer_waters_kJ_per_mol": -68.6}, {"hydrogen_bonds_given_to_the_outer_waters": 12, "hydrogen_bonds_taken_from_them": 2, "ωB97M-V_charge_on_them_e": 0.98, "B3LYP-D4_bonds_to_the_centre_Å": {"H₂O": [2.168, 2.185, 2.198, 2.198, 2.219, 2.233]}, "ωB97M-V_chemical_potential_less_that_with_no_outer_waters_kJ_per_mol": -74.7}]}, {"species": "C₂F₃O₂⁻", "spin": "singlet", "ωB97M-V_most_negative_donor's_charge_e": -0.73, "ωB97M-V_levels_eV": {"highest filled": -10.246, "lowest empty": 1.077}, "ωB97M-V_dipole_D": 6.32, "ωB97M-V_SMD_solvation_energy_kJ_per_mol": -242.4, "CCSD_T1_diagnostic": 0.0149, "B3LYP-D4_zero_point_energy_kJ_per_mol": 67.6, "symmetry_number": 1, "searched": {"relaxations by the learned potential": 132, "constitutions ranked by DFT": 1, "forms that DFT began to relax": 2}, "its_clusters_with_outer_waters": [{"hydrogen_bonds_given_to_the_outer_waters": 0, "hydrogen_bonds_taken_from_them": 4, "ωB97M-V_charge_on_them_e": -0.23, "ωB97M-V_chemical_potential_less_that_with_no_outer_waters_kJ_per_mol": 12.7}, {"hydrogen_bonds_given_to_the_outer_waters": 0, "hydrogen_bonds_taken_from_them": 4, "ωB97M-V_charge_on_them_e": -0.25, "ωB97M-V_chemical_potential_less_that_with_no_outer_waters_kJ_per_mol": 9.7}, {"hydrogen_bonds_given_to_the_outer_waters": 0, "hydrogen_bonds_taken_from_them": 4, "ωB97M-V_charge_on_them_e": -0.25, "ωB97M-V_chemical_potential_less_that_with_no_outer_waters_kJ_per_mol": 10.7}]}, {"species": "[In(C₂F₃O₂)(H₂O)₅]²⁺", "spin": "singlet", "coordination_number": 6, "shape": "octahedral", "opposite_each_other": ["H₂O and H₂O", "H₂O and H₂O", "H₂O and carboxyl O of C₂F₃O₂"], "bonds_to_the_centre": [{"donor": "carboxyl O of C₂F₃O₂", "B3LYP-D4_lengths_Å": [2.156], "ωB97M-V_bond_orders": [0.38]}, {"donor": "H₂O", "B3LYP-D4_lengths_Å": [2.193, 2.2, 2.202, 2.208, 2.211], "ωB97M-V_bond_orders": [0.34, 0.32, 0.32, 0.31, 0.32]}], "ωB97M-V_charges_e": {"In": 1.73, "C₂F₃O₂": -0.65, "H₂O, on average": 0.18}, "most_positive_proton": {"on": "O", "ωB97M-V_charge_e": 0.45, "B3LYP-D4_bond_length_Å": 0.974}, "ωB97M-V_levels_eV": {"highest filled": -11.322, "lowest empty": -0.105}, "ωB97M-V_dipole_D": 28.12, "ωB97M-V_SMD_solvation_energy_kJ_per_mol": -1054.9, "CCSD_T1_diagnostic": 0.0134, "B3LYP-D4_zero_point_energy_kJ_per_mol": 400.7, "symmetry_number": 4, "searched": {"relaxations by the learned potential": 176, "constitutions ranked by DFT": 11, "forms that DFT began to relax": 9}, "other_forms": [{"form": "[In(C₂F₃O₂)(H₂O)₆]²⁺", "spin": "singlet", "shape": "pentagonal bipyramidal", "donors": {"carboxyl O of C₂F₃O₂": 1, "H₂O": 6}, "free_energy_above_it_with_no_outer_waters_kJ_per_mol": {"ωB97M-V": 16.1, "PBE0-D3(BJ)": 22.9, "r²SCAN-D4": 13.7, "LC-ωPBE-D3(BJ)": 25.1}}], "B3LYP-D4_harmonic_wavenumbers_cm⁻¹": "92i 19 39 44 68 90 90 102 112 115 119 128 133 136 143 149 152 196 268 306 317 344 373 377 386 414 434 470 476 490 498 503 518 613 647 667 677 693 699 723 797 842 960 1108 1160 1200 1461 1571 1580 1580 1582 1583 1705 3259 3714 3716 3718 3720 3762 3786 3788 3791 3792", "B3LYP-D4_atoms_Å": "In 0.000 0.000 0.000; O -1.287 1.642 0.543; C -0.929 2.795 0.941; C -2.142 3.728 1.244; F -1.774 5.010 1.333; F -2.708 3.378 2.417; F -3.085 3.632 0.294; O 0.204 3.235 1.131; O 1.781 1.167 0.524; O 1.179 -1.765 -0.584; O -1.832 -1.167 -0.345; O -0.043 -0.756 2.074; O 0.003 0.655 -2.112; H 2.424 1.286 -0.197; H 1.439 2.071 0.769; H 1.771 -1.629 -1.345; H 1.731 -2.139 0.127; H -1.736 -1.936 -0.936; H -2.593 -0.659 -0.680; H -0.479 -1.619 2.191; H 0.825 -0.826 2.510; H 0.817 1.102 -2.403; H -0.167 -0.049 -2.763", "forms_compared_with_outer_waters": {"about": "Each is from its own search, and as DFT left it. Their free energies are by ωB97M-V and the learned potential's vibrations, and are unsure by about 10 kJ/mol. ", "forms": [{"form": "[In(C₂F₃O₂)(H₂O)₅]²⁺", "spin": "singlet", "shape": "octahedral", "donors": {"carboxyl O of C₂F₃O₂": 1, "H₂O": 5}, "free_energy_kJ_per_mol": 0}, {"form": "[In(C₂F₃O₂)(H₂O)₆]²⁺", "spin": "singlet", "shape": "capped trigonal prismatic", "donors": {"carboxyl O of C₂F₃O₂": 1, "H₂O": 6}, "free_energy_kJ_per_mol": 23}]}, "its_clusters_with_outer_waters": [{"hydrogen_bonds_given_to_the_outer_waters": 9, "hydrogen_bonds_taken_from_them": 1, "ωB97M-V_charge_on_them_e": 0.79, "B3LYP-D4_bonds_to_the_centre_Å": {"carboxyl O of C₂F₃O₂": [2.207], "H₂O": [2.17, 2.18, 2.189, 2.21, 2.216]}, "ωB97M-V_chemical_potential_less_that_with_no_outer_waters_kJ_per_mol": -49.2}], "the_first_cluster's_B3LYP-D4_atoms_Å": "In 0.000 0.000 0.000; O -0.409 2.122 0.447; C 0.437 3.042 0.647; C -0.235 4.435 0.853; F 0.664 5.409 1.034; F -1.044 4.418 1.930; F -0.989 4.764 -0.213; O 1.668 2.978 0.699; O 2.145 0.352 0.396; O 0.604 -2.039 -0.480; O -2.151 -0.399 -0.066; O -0.200 -0.302 2.186; O 0.036 0.626 -2.077; H 2.772 0.049 -0.339; H 2.235 1.333 0.500; H -0.024 -2.625 -0.981; H 0.937 -2.578 0.290; H -2.478 -0.951 -0.832; H -2.407 -0.911 0.752; H -0.964 -0.907 2.398; H 0.624 -0.669 2.591; H 0.909 0.688 -2.557; H -0.607 0.208 -2.715; O 1.413 -3.446 1.643; H 1.830 -2.724 2.173; H 2.104 -4.110 1.497; O -3.020 -1.955 -2.049; H -3.928 -2.293 -2.020; H -2.414 -2.736 -2.016; O 2.311 0.792 -3.479; H 2.586 1.696 -3.696; H 2.244 0.305 -4.344; O 3.746 -0.417 -1.517; H 3.298 -0.027 -2.309; H 3.702 -1.378 -1.641; O 0.505 -2.356 -4.005; H 1.073 -2.049 -3.280; H -0.234 -1.701 -4.026; O 1.992 -0.696 -5.722; H 1.508 -1.424 -5.270; H 2.806 -1.100 -6.060; O -4.474 -1.812 3.967; H -4.207 -2.010 4.879; H -5.158 -2.471 3.767; O -0.930 -3.658 -1.998; H -0.877 -4.617 -1.864; H -0.447 -3.460 -2.833; O -1.571 -0.560 -3.833; H -1.996 -0.041 -4.532; H -2.286 -1.014 -3.323; O -2.384 -1.803 2.190; H -2.084 -2.727 1.995; H -3.128 -1.851 2.836; O -1.286 -4.206 1.527; H -1.418 -4.313 0.572; H -0.332 -3.987 1.620; O 2.305 -1.134 2.758; H 2.875 -0.874 3.497; H 2.543 -0.562 1.995"}], "run_times": ["a search by a learned potential (OrbMol-v2, with a cheap continuum), with single points by B3LYP-D4 in C-PCM water in PySCF, 3 runs (3 to 25 atoms): 18 to 179 s each on 8 vCPUs (AMD EPYC, Intel Xeon).", "relaxation of the likeliest forms by B3LYP-D4 in C-PCM water, in PySCF, 4 runs (19 to 26 atoms): 99 to 2,410 s each on 8 vCPUs (AMD EPYC, Intel Xeon).", "a search by a learned potential (OrbMol-v2, with a cheap continuum), with single points and forces by B3LYP-D4 in C-PCM water in PySCF, 2 runs (25 to 26 atoms): 411 to 581 s each on 8 vCPUs (AMD EPYC).", "relaxation of the likeliest forms by B3LYP-D4 in C-PCM water, in PySCF, 2 runs (3 to 7 atoms): 17 to 52 s each on 4 vCPUs (AMD EPYC).", "vibrations by B3LYP-D4 in C-PCM water, in PySCF, 2 runs (3 to 7 atoms): 5 to 68 s each on 4 vCPUs (AMD EPYC).", "def2-TZVPD single points in PySCF, in four functionals in SMD water, and in ωB97M-V also in C-PCM and a vacuum, 9 runs (3 to 25 atoms): 11 to 1,193 s each on 4 vCPUs (AMD EPYC, Intel Xeon).", "vibrations by B3LYP-D4 in C-PCM water, in PySCF, 5 runs (19 to 26 atoms): 238 to 2,340 s each on 16 vCPUs (AMD EPYC, Intel Xeon).", "a search of outer waters by a learned potential (OrbMol-v2, with a cheap continuum), 9 runs (43 to 62 atoms): 445 to 1,625 s each on 32 vCPUs (AMD EPYC, Intel Xeon).", "relaxation with outer waters by B3LYP-D4 in C-PCM water, in PySCF, 7 runs (43 to 61 atoms): 637 to 1,228 s each on 16 vCPUs (AMD EPYC, Intel Xeon).", "def2-TZVPD single points in PySCF, in three functionals in SMD water, 5 runs (43 to 55 atoms): 698 to 1,727 s each on 16 vCPUs (AMD EPYC).", "def2-TZVPD single points in PySCF, in three functionals in SMD water, 4 runs (59 to 62 atoms): 846 to 2,473 s each on 32 vCPUs (AMD EPYC, Intel Xeon).", "vibrations with outer waters by B3LYP-D4 in C-PCM water, in PySCF, 10 runs (43 to 59 atoms): 1,375 to 2,556 s each on 32 vCPUs (AMD EPYC, Intel Xeon).", "def2-TZVPD single points in PySCF, in four functionals in SMD water, and in ωB97M-V also in C-PCM and a vacuum, 2 runs (26 atoms): 630 to 781 s each on 8 vCPUs (AMD EPYC).", "relaxation with outer waters by B3LYP-D4 in C-PCM water, in PySCF, 2 runs (59 to 62 atoms): 1,527 to 1,778 s each on 32 vCPUs (AMD EPYC)."]}